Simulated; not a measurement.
{"formula": "MnSc2TiO6", "space_group": "R3", "property": "infrared spectrum", "method": {"name": "r²SCAN+U (U = 1.7 eV on Mn and 1.4 eV on Ti), from the harmonic vibrations at Γ and the Born charges, with those charges from Berry phases, and with the electronic permittivity in HSE06", "program": "dft", "known_error": "In our tests of r²SCAN on 200 measured infrared and Raman lines of 41 crystals, half of the frequencies were within 1.6% and nine in ten within 7%, soft ones worst, but no intensity was compared with a measurement; none of those tests was on a magnet."}, "notes": ["In our tests HSE06's electronic permittivity was 5% below the measured one in MnO, and 7 to 25% below PBEsol+U's in four oxides.", "By symmetry, the optical modes are 9A + 9E, seen in both Raman and infrared spectra.", "Only a few kinds of bond are examined in naming a mode's motion, so it may also stretch others.", "The lines are at their harmonic, transverse frequencies. Stability away from Γ wasn't calculated. Intensities are areas, averaged over directions and for a mole of the formula as it's written. A relative one has the largest as 100. Brackets give the direction of the field that is absorbed. Only the main shares of the kinetic energy are given.", "The remaining notes are on the crystal's structure and ground state.", "In our tests on oxides of divalent Mn or Ni, the gap in r²SCAN with a U was mostly too narrow, by up to 1.8 eV.", "r²SCAN+U can choose the wrong magnetic order, or give one to a crystal that really has none."], "values": {"infrared_active_lines": 18, "strongest_line_cm-1": 416, "its_intensity_km_per_mol": 2950, "total_intensity_km_per_mol": 12191, "highest_polar_longitudinal_frequency_cm-1": 753, "lines": [{"frequency_cm-1": 155, "symmetry": "A (∥ c)", "relative_intensity": 3, "raman_active": true, "kinetic_energy": "Mn 65%, Sc 15%"}, {"frequency_cm-1": 208, "symmetry": "E (⊥ c)", "relative_intensity": 12, "raman_active": true, "kinetic_energy": "Mn 59%, O 28%"}, {"frequency_cm-1": 231, "symmetry": "A (∥ c)", "relative_intensity": 11, "raman_active": true, "kinetic_energy": "Sc 57%, Ti 26%"}, {"frequency_cm-1": 252, "symmetry": "E (⊥ c)", "relative_intensity": 6, "raman_active": true, "kinetic_energy": "Sc 46%, Ti 27%, O 18%"}, {"frequency_cm-1": 276, "symmetry": "E (⊥ c)", "relative_intensity": 24, "raman_active": true, "kinetic_energy": "O 60%, Sc 35%"}, {"frequency_cm-1": 282, "symmetry": "A (∥ c)", "relative_intensity": 56, "raman_active": true, "kinetic_energy": "Sc 52%, O 48%"}, {"frequency_cm-1": 312, "symmetry": "E (⊥ c)", "relative_intensity": 60, "raman_active": true, "kinetic_energy": "O 66%, Sc 28%"}, {"frequency_cm-1": 347, "symmetry": "E (⊥ c)", "relative_intensity": 45, "raman_active": true, "kinetic_energy": "O 56%, Sc 27%, Ti 16%"}, {"frequency_cm-1": 360, "symmetry": "A (∥ c)", "relative_intensity": 7, "raman_active": true, "kinetic_energy": "O 97%"}, {"frequency_cm-1": 403, "symmetry": "A (∥ c)", "relative_intensity": 3, "raman_active": true, "kinetic_energy": "O 51%, Ti 24%, Sc 21%"}, {"frequency_cm-1": 416, "symmetry": "E (⊥ c)", "relative_intensity": 100, "raman_active": true, "kinetic_energy": "O 89%", "motion": "stretches Sc–O"}, {"frequency_cm-1": 441, "symmetry": "A (∥ c)", "relative_intensity": 22, "raman_active": true, "kinetic_energy": "O 68%, Sc 16%, Ti 16%", "motion": "stretches Sc–O"}, {"frequency_cm-1": 449, "symmetry": "E (⊥ c)", "relative_intensity": 8, "raman_active": true, "kinetic_energy": "O 62%, Ti 22%"}, {"frequency_cm-1": 489, "symmetry": "A (∥ c)", "relative_intensity": 15, "raman_active": true, "kinetic_energy": "O 88%", "motion": "stretches Ti–O"}, {"frequency_cm-1": 496, "symmetry": "E (⊥ c)", "relative_intensity": 37, "raman_active": true, "kinetic_energy": "O 92%", "motion": "stretches Ti–O and Sc–O"}, {"frequency_cm-1": 555, "symmetry": "E (⊥ c)", "relative_intensity": 0, "raman_active": true, "kinetic_energy": "O 96%", "motion": "stretches Sc–O"}, {"frequency_cm-1": 628, "symmetry": "A (∥ c)", "relative_intensity": 4, "raman_active": true, "kinetic_energy": "O 99%", "motion": "stretches Sc–O"}, {"frequency_cm-1": 667, "symmetry": "A (∥ c)", "relative_intensity": 1, "raman_active": true, "kinetic_energy": "O 99%", "motion": "stretches Sc–O and Ti–O"}]}, "structure": {"cell": {"a": 5.263, "c": 14.14}, "sites": [["Mn", "3a", 0, 0, 0], ["Sc", "3a", 0, 0, 0.2172], ["Sc", "3a", 0, 0, 0.7179], ["Ti", "3a", 0, 0, 0.5105], ["O", "9b", 0.0039, 0.3607, 0.7838], ["O", "9b", 0.0504, 0.6758, 0.2773]], "relaxed_in": "r²SCAN+U (U = 1.7 eV on Mn and 1.4 eV on Ti)", "starting_structure": "a calculated one from the Alexandria database"}, "ground_state": {"method": "r²SCAN+U", "program": "dft", "energy_above_hull_meV_per_atom": 30, "magnetic_order": "antiferromagnetic"}, "notes_on_the_results": {"notes": ["The Born charges, as means over directions and each element's atoms, are 2.48 for Mn, 4.01 for Sc, 5.08 for Ti and −2.60 for O. A line's dipole needn't follow from the mean Born charges, since their principal values run from 2.98 to 4.55 for Sc and from −3.94 to −1.49 for O."]}, "run_times": {"this_property": ["r²SCAN+U finite-difference Γ-point phonons with their ground state (20 atoms, 64 k-points, spin-polarised): 11 min on 16 vCPUs (Intel Xeon).", "r²SCAN+U single point with Berry-phase polarisation, 21 runs (20 atoms, 6×6×6 k-mesh, spin-polarised): 17 s to 3.0 min each on 16 vCPUs, summing to 24 min.", "HSE06 single point (20 atoms, 25 k-points, spin-polarised): 86 s on 16 vCPUs (Intel Xeon).", "HSE06 DFPT permittivity and Born charges with their ground state (20 atoms, 25 k-points, further k-points of its own for the field's response, spin-polarised): 3.1 min on 32 vCPUs (Intel Xeon).", "Together these used 11 vCPU-hours."]}}